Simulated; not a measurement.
{"title": "A matched pair for the selective deposition of Ru: RuO₄, with Hhfac as the inhibitor, on Ru(0001) and on SiOCH", "precursor": "RuO₄ [ruthenium tetroxide]", "inhibitor": "Hhfac [hexafluoroacetylacetone (enol)]", "co-reactant": "H₂ [hydrogen]", "series": ["Selective deposition: RuO₄ [ruthenium tetroxide], after each inhibitor, on two surfaces. The first is bare Ru(0001), and the second is methylated amorphous SiO₂ (a model of SiOCH), with 2.8 Si–CH₃ and 1.4 OH per nm²"], "method": "Plane-wave PAW DFT, on periodic slabs. Learned potentials quenched any glass and proposed the poses and paths, and r²SCAN+rVV10 refined the lowest, so it gives the structures, bond lengths and charges. The other functionals' energies are single points on those structures, with hybrids only where the slab has a gap. A lower pose or path may exist, and only a few sorts of first reaction were searched. On a layer those were up to three sorts at what is left of the surface, and one attack on the inhibitor.", "known_errors": "Such calculations failed our test of whether they predict a measured selectivity. A kinetic rule, which we fixed beforehand, turned their energies into a call of growth on one surface, on the other, or with no selectivity. It was right for 22 of 50 published cases (44%), where always saying “no selectivity” is right for 25. Of the 25 selective cases it got 6 and had 3 backwards, and it called 9 of the other 25 selective. Where all the functionals agreed it was right for 19 of 38. On 24 further cases it got 11, as does that same guess. This tests the slabs, the energies and that rule together, and says nothing of any one energy's accuracy. The simpler comparisons of rates that are given here weren't tested themselves, and neither they nor the methods' agreement should be read as a forecast of whether or where a film grows. Each surface is one small, ideal patch, which is taken to stay as it is. A rate is that of the most reactive site that was found, however scarce, so a face with few such sites can seem as reactive as one with many. Steps, grain boundaries, dirt, later reactions, the precursor's decomposition in the gas and the growth of nuclei are left out, so a ratio of first steps' rates isn't a film's selectivity. This method's transition states missed our check against measurements: r²SCAN+rVV10 put 18 of 19, mostly of small molecules on silicon and metals, lower against the gas than experiments do, and was off by 0.38 eV on average (76% of their mean size, or 3.7 decades in a rate at 250 °C), and rev-vdW-DF2 by 0.30 eV (59%). A second check judged r²SCAN+rVV10's mean errors by pass marks that we fixed beforehand. Its measurements are mostly of small molecules, and its desorptions mostly of weakly bound ones, near 200 K. The 55 free-energy barriers to desorption from metals were 22% off, mostly too high, which passes, but is no better than guessing one value for all (rev-vdW-DF2 was 30% off, mostly too low, and misses). Without Au and Ag r²SCAN+rVV10's error is 32%, which would miss. The 31 on bare oxides and graphite were 18% off, which passes (rev-vdW-DF2 was 29% off, and misses). The 20 prefactors of desorption were 1.5 decades off, mostly too high, which only just passes, but is no better than guessing one value for all. The 16 free-energy barriers to a first reaction on metals were 26% off, mostly too low, which misses (rev-vdW-DF2 was 26% off, mostly too low, and misses). The 14 free-energy barriers to a layer's decomposition on metals were 51% off, mostly too high, which misses, and is no better than guessing one value for all (rev-vdW-DF2 was 50% off, and misses). The worst was four times too high, in a perfect layer that left its fragments no free site, and 3 more layers gave no value. The 10 chances that a precursor reacts at a collision were 4.2 decades off, too high in 8, which misses, and is no better than guessing one value for all (rev-vdW-DF2 was 4.0 decades off, too high in 8, and misses). About half of those references are our estimates from the dose that saturates a face, whereas the calculation is for its best site. The 12 chances that H₂ or CH₄ reacts at a collision with a metal were 1.6 decades off, too high in 12, which passes (rev-vdW-DF2 was 1.0 decades off, too high in 10, and passes). The 43 full layers' densities were 27% off, which misses. On metals the outcome was right for 42 of 43 molecules that react on heating, and 18 of 27 that leave whole, which misses. Another 5 of its slowest cases hadn't ended. No rate was checked for a precursor of Mo, Ru or Hf, on a native oxide, or for any precursor on a layer. The SiOCH slab may not be in its lowest form. ", "definitions": "Energies are electronic ones, in eV, with no zero-point term. A binding energy, a top and a reaction energy count from the surface and the molecule apart, and are negative where they lie lower. A reaction's top is its highest saddle, or what stands in for one, and its products may lie higher still. Its barrier is that top above the whole molecule's bound state, as it's given. No barrier was searched between that state and the gas or a path's start, so the desorption barrier is taken as the binding's size. A reaction's values are those of the site where its path was followed, and its product may lie lower at another. A table of the fastest reaction's rates takes each method's own fastest at each temperature. But on a layer each reaction's way in from the gas was followed too, and gives the top where it's the harder step. A layer's loss counts from the intact layer, with any co-reactant apart. It's that of one of the better-held molecules, so a weaker one may go sooner, and the last ones later. A method that has no value for it is given r²SCAN+rVV10's in the fates. Those and the uptakes are a freshly dosed layer's, before any co-reactant. A star marks what is bound to the surface, and ·H a molecule or ligand that has taken up a hydrogen.", "rates": {"about": "Rates are by transition-state theory, from each named method's energies on r²SCAN+rVV10's structures, with a value for each temperature. The spread is the range of the methods' logarithms. rev-vdW-DF2 and optB88-vdW are close kin, so their agreement shows little. Gases are ideal, with their translation, rigid rotation, symmetry number and spin. Calculated vibrations are r²SCAN+rVV10's harmonic ones, of the whole molecule and of the surface's light atoms that it engages. A small imaginary one counts as real, and any under 50 cm⁻¹ is raised to that. Vibrations from the clean face are r²SCAN+rVV10's harmonic ones for the same sort of state without the inhibitor, so they leave out any entropy that crowding takes. Estimated vibrations come from a rule of ours, which turns a gas's rigid motions into soft vibrations and is fitted to calculated ones, so their prefactors are only typical ones. On 919 calculated states, most of them outside that fit, it misses the free energy's thermal part by 12% on average (about 13-fold in a rate at 280 °C), and by far more with bulky ligands, so it's shifted to match a like calculated state where there is one. Every site is taken to cover 0.2 nm², to match the calculated one, to ignore its neighbours and to trap each molecule that strikes it while it's empty. Desorption follows from that by detailed balance. “At once” marks a constant over kT/h, about 10¹³ s⁻¹, where this theory fails and no spread is given. A reaction's rate is how fast an unreacted site is converted for good, if that were its only reaction. A product can fall back until its by-product leaves, or until a further step uses it up, which is assumed to take a second. Only the time that a site spends unreacted is counted, unless a reaction's note says otherwise, so a rate can exceed that step's. A layer's group that leaves as a molecule counts as lost only once it's in the gas. An H atom that splits off an arriving molecule on a metal is assumed not to return. The rate includes the wait for a molecule, so it can't exceed the collisions, and methods that all reach that limit may still differ on the barrier. Tunnelling, other conformers and a weakly bound molecule's free gliding are left out, so the spread isn't the whole error. These are single steps on an ideal face, and not rates of growth.", "celsius": [150, 250, 350], "pressures_Pa": {"precursor": 10, "inhibitor": 100, "co-reactant": 100}}, "surfaces": {"Ru(0001)": {"is": "bare Ru(0001)", "work_function_eV": {"r²SCAN+rVV10": 5.15}}, "SiOCH": {"is": "methylated amorphous SiO₂ (a model of SiOCH), with 2.8 Si–CH₃ and 1.4 OH per nm²", "note": "This is one patch of 1.5 nm² of one glass, whose sites differ from each other and from other patches'. It has strained small rings, and hollows about 5 Å deep. Its methyls are all on top, where a real low-k film also has them inside, and often pores.", "slab's_band_edges_from_the_vacuum_eV": {"r²SCAN+rVV10": {"highest_filled": -7.73, "lowest_empty": -1.43}, "HSE06-D3(BJ)": {"highest_filled": -8.57, "lowest_empty": -1.24}}}}, "precursor_on_the_clean_surfaces": {"Ru(0001)": {"cell": "1.01 nm², 64 atoms before the gas, 3×3 k-points and 540 eV", "doubts": ["Some of these results are doubtful; see the notes after them."], "whole_molecule": {"held_by": "9 bonds between its O and the face's Ru and 1 bond between its Ru and the face's Ru", "shortest_distances_Å": {"its O to the face's Ru": 2.13, "its Ru to the face's Ru": 2.78}, "its_most_stretched_bond": "Ru–O, by 17%", "bader_charge_of_the_bound_molecule_e": -1.9, "binding_energy_eV": {"r²SCAN+rVV10": -4.76, "rev-vdW-DF2": -4.09, "optB88-vdW": -4.15, "spread": "0.67 eV (14%)"}, "vibrations": "calculated", "desorption": {"log10_prefactor_per_second_at_250_C": 16.8, "log10_rate_constant_per_second": {"r²SCAN+rVV10": [-39.2, -28.5, -21.2], "rev-vdW-DF2": [-31.1, -21.9, -15.7], "optB88-vdW": [-31.9, -22.5, -16.2], "spread": [8.1, 6.6, 5.5]}}}, "fastest_reaction_by_r²SCAN+rVV10_at_250_C": {"equation": "RuO₄ → RuO₃* + O*", "doubts": ["Some of these results are doubtful; see the notes after them."], "sort": "scission of its Ru–O bond", "lengths_at_its_top_Å": {"Ru–O, parting": 2.31}, "bader_charge_of_the_gas's_atoms_at_its_end_e": -2.4, "reaction_energy_eV": {"r²SCAN+rVV10": -5.64, "rev-vdW-DF2": -4.83, "optB88-vdW": -4.86, "spread": "0.81 eV (14%)"}, "vibrations": "calculated", "notes_on_the_results": {"doubts": ["One of its bonds parts where no saddle was located, so its saddle is that of another stage.", "Its reaction energy is that of a lower form of the product, to which no way was calculated."]}}, "notes_on_the_results": {"doubts": ["The search for poses also met a reacted state (RuO₄ → RuO₂* + O* + O*) at about -6.7 eV in r²SCAN+rVV10, below the bound molecule and every product on the surface that is given. No path to it is given, so the molecule may be held more firmly than these values and rates suggest.", "One of its paths starts from a minimum at about -5.3 eV in r²SCAN+rVV10, which lies below the bound molecule but wasn't counted as whole. A molecule that settles there is held more firmly, and may face higher barriers, than is given."]}}, "SiOCH": {"cell": "1.45 nm², 109 atoms before the gas, 1×1 k-points and 540 eV", "doubts": ["Some of these results are doubtful; see the notes after them."], "whole_molecule": {"held_by": "1 hydrogen bond between its O and the face's H", "shortest_distances_Å": {"its O to the face's H": 2.04}, "bader_charge_of_the_bound_molecule_e": -0.03, "binding_energy_eV": {"r²SCAN+rVV10": -0.6, "rev-vdW-DF2": -0.48, "optB88-vdW": -0.69, "HSE06-D3(BJ)": -0.7, "ωB97M-V": -0.58, "spread": "0.22 eV (37%)"}, "vibrations": "calculated", "desorption": {"log10_prefactor_per_second_at_250_C": 15.4, "log10_rate_constant_per_second": {"r²SCAN+rVV10": [9.5, 10.7, 11.4], "rev-vdW-DF2": [11.0, 11.9, 12.5], "optB88-vdW": [8.5, 9.8, 10.7], "HSE06-D3(BJ)": [8.4, 9.8, 10.6], "ωB97M-V": [9.8, 10.9, 11.6], "spread": [2.6, 2.1, 1.9]}}}, "fastest_reaction_by_r²SCAN+rVV10_at_250_C": {"equation": "C–H* + RuO₄ → C–(RuO₄·H)*", "doubts": ["Some of these results are doubtful; see the notes after them."], "sort": "addition of the face's C–H to two of its oxo ligands", "lengths_at_its_top_Å": {"C–H, parting": 1.49, "H–O, forming": 1.12, "O–C, forming": 2.27}, "bader_charge_of_the_gas's_atoms_at_its_end_e": -1.21, "reaction_energy_eV": {"r²SCAN+rVV10": -1.36, "rev-vdW-DF2": -1.07, "optB88-vdW": -1.23, "HSE06-D3(BJ)": -2.16, "ωB97M-V": -2.54, "spread": "1.47 eV (108%)"}, "vibrations": "calculated", "log10_prefactor_per_second_at_250_C": 11.5, "notes_on_the_results": {"doubts": ["Its reaction energy is that of a lower form of the product, to which no way was calculated."]}}, "other_reactions": [{"equation": "O–H* + RuO₄ → O–RuO₃(OH)*", "r²SCAN+rVV10": {"reaction_energy_eV": 0.54}, "notes_on_the_results": {"doubts": ["At 250 °C its product mostly falls back."]}}], "notes_on_the_results": {"doubts": ["The search for poses also met a reacted state at about -1.7 eV in r²SCAN+rVV10, below the bound molecule and every product on the surface that is given. No path to it is given, so the molecule may be held more firmly than these values and rates suggest."]}}}, "inhibitor_on_the_clean_surfaces": {"Ru(0001)": {"cell": "1.01 nm², 64 atoms before the gas, 3×3 k-points and 570 eV", "whole_molecule": {"held_by": "3 bonds between its C and the face's Ru and 2 bonds between its O and the face's Ru", "shortest_distances_Å": {"its C to the face's Ru": 2.11, "its O to the face's Ru": 2.04}, "its_most_stretched_bond": "O–C, by 12%", "bader_charge_of_the_bound_molecule_e": -1.09, "binding_energy_eV": {"r²SCAN+rVV10": -2.82, "rev-vdW-DF2": -2.21, "optB88-vdW": -2.22, "spread": "0.61 eV (22%)"}, "vibrations": "calculated", "desorption": {"log10_prefactor_per_second_at_250_C": 19.9, "log10_rate_constant_per_second": {"r²SCAN+rVV10": [-13.5, -7.1, -2.8], "rev-vdW-DF2": [-6.2, -1.2, 2.1], "optB88-vdW": [-6.4, -1.3, 2.1], "spread": [7.3, 5.9, 4.9]}}}, "fastest_reaction_by_r²SCAN+rVV10_at_250_C": {"equation": "Hhfac → C₅HF₆O₂* + H*, by C–H scission", "doubts": ["Some of these results are doubtful; see the notes after them."], "sort": "scission of one of its C–H bonds", "lengths_at_its_top_Å": {"C–H, parting": 1.63}, "bader_charge_of_the_gas's_atoms_at_its_end_e": -1.52, "vibrations": "calculated", "log10_prefactor_per_second_at_250_C": 13.9, "notes_on_the_results": {"doubts": ["By r²SCAN+rVV10 at 250 °C its H could return within a second, so its rate holds only if that H is carried off."]}}, "other_reactions": [{"equation": "Hhfac → hfac* + H*, by O–H scission", "doubts": ["Some of these results are doubtful; see the notes after them."], "notes_on_the_results": {"doubts": ["Its reaction energy is that of a lower form of the product, to which no way was calculated."]}}]}, "SiOCH": {"cell": "1.45 nm², 109 atoms before the gas, 1×1 k-points and 570 eV", "whole_molecule": {"held_by": "1 hydrogen bond between its O and the face's H", "shortest_distances_Å": {"its O to the face's H": 1.85}, "bader_charge_of_the_bound_molecule_e": -0.01, "binding_energy_eV": {"r²SCAN+rVV10": -0.86, "rev-vdW-DF2": -0.74, "optB88-vdW": -1.03, "HSE06-D3(BJ)": -0.78, "ωB97M-V": -0.88, "spread": "0.29 eV (34%)"}, "vibrations": "calculated", "desorption": {"log10_prefactor_per_second_at_250_C": 18.2, "log10_rate_constant_per_second": {"r²SCAN+rVV10": [9.3, 11.0, 12.2], "rev-vdW-DF2": [10.8, 12.2, "at once"], "optB88-vdW": [7.3, 9.4, 10.8], "HSE06-D3(BJ)": [10.3, 11.8, 12.8], "ωB97M-V": [9.1, 10.8, 12.0], "spread": [3.5, 2.8, null]}}}, "fastest_reaction_by_r²SCAN+rVV10_at_250_C": {"equation": "OH* + Hhfac → hfac* + H₂O", "sort": "condensation of its O–H with the face's O–H group", "lengths_at_its_top_Å": {"O–H, parting": 3.23, "Si–O, parting": 2.75, "H–O, forming": 0.96, "Si–O, forming": 1.69}, "reaction_energy_with_the_by_product_in_the_gas_eV": {"r²SCAN+rVV10": 0.18, "rev-vdW-DF2": 0.28, "optB88-vdW": -0.03, "HSE06-D3(BJ)": 0.2, "ωB97M-V": 0.01, "spread": "0.31 eV (172%)"}, "desorption_barrier_of_the_by_product_eV": {"r²SCAN+rVV10": 0.25, "rev-vdW-DF2": 0.17, "optB88-vdW": 0.23, "HSE06-D3(BJ)": 0.17, "ωB97M-V": 0.23, "spread": "0.08 eV (32%)"}, "vibrations": "calculated", "log10_prefactor_per_second_at_250_C": 12.6}, "other_reactions": [{"equation": "Hhfac → hfac* + H*, by O–H scission, opening one of the face's Si–O bonds", "notes_on_the_results": {"doubts": ["At 250 °C its product mostly falls back."]}}]}}, "inhibitor_layers": {"Ru(0001)": {"form": "a layer of C₅HO₂F₆ from Hhfac, held by C–Ru and O–Ru bonds (Hhfac → C₅HO₂F₆* + ½ H₂)", "molecules_in_the_cell": 4, "molecules_per_nm2": 2.5, "height_Å": 4.5, "bonds_to_the_face": {"O–Ru": {"for_each_molecule": 3.2, "mean_Å": 2.15}, "C–Ru": {"for_each_molecule": 2.2, "mean_Å": 2.24}}, "share_of_the_face_hidden_from_above": 0.97, "widest_opening_from_above_Å": 0.8, "widest_opening_with_one_missing_Å": 3.4, "energy_of_adding_the_first_eV": {"r²SCAN+rVV10": -2.53, "rev-vdW-DF2": -2.0, "optB88-vdW": -2.07, "spread": "0.53 eV (21%)"}}, "SiOCH": {"form": "a layer of C₅HO₂F₆ from Hhfac, held by O–Si bonds, in place of some of the face's OH (Hhfac + OH* → C₅HO₂F₆* + H₂O)", "doubts": ["Some of these results are doubtful; see the notes after them."], "molecules_in_the_cell": 1, "molecules_per_nm2": 0.7, "height_Å": 3.3, "bonds_to_the_face": {"O–Si": {"for_each_molecule": 1.0, "mean_Å": 1.65}}, "share_of_the_face_hidden_from_above": 0.3, "widest_opening_from_above_Å": 7.9, "face's_protons_left_in_the_cell": {"O–H": 1}, "energy_of_adding_the_first_eV": {"r²SCAN+rVV10": 0.1, "rev-vdW-DF2": 0.21, "optB88-vdW": -0.06, "HSE06-D3(BJ)": 0.13, "ωB97M-V": -0.07, "spread": "0.28 eV (280%)"}, "loss_by_H₂": {"equation": "C₅HF₆O₂* + H₂ → Hhfac + H*", "reaction_energy_with_the_by_product_in_the_gas_eV": {"r²SCAN+rVV10": 0.98, "rev-vdW-DF2": 0.77, "optB88-vdW": 1.09, "HSE06-D3(BJ)": 0.81, "ωB97M-V": 1.08, "spread": "0.32 eV (33%)"}, "vibrations": "calculated", "log10_rate_per_molecule_per_second": {"r²SCAN+rVV10": [-18.1, -14.2, -11.5], "rev-vdW-DF2": [-17.5, -13.6, -11.0], "optB88-vdW": [-18.3, -14.3, -11.6], "HSE06-D3(BJ)": [-18.1, -14.1, -11.5], "ωB97M-V": [-21.3, -16.7, -13.7], "spread": [3.8, 3.1, 2.7]}}, "notes_on_the_results": {"doubts": ["By r²SCAN+rVV10 this form wouldn't be taken up in 100 s at 100 Pa and then stay for a second, between 100 and 300 °C, so the layer may not form.", "The layer that we call full hides 30% of the face, not counting the face's own groups, and has an opening 7.9 Å wide. Molecules in another form might fill that."]}}}, "precursor_on_a_full_layer": {"Ru(0001)": {"cell": "1.57 nm², with 156 atoms in the slab and its layer, 2×2 k-points and a cutoff of 570 eV", "whole_molecule": {"held_by": "no bond or hydrogen bond, going by distances", "shortest_distances_Å": {"its Ru to an inhibitor's F": 3.27}, "height_of_its_Ru_above_the_undisturbed_layer's_highest_heavy_atom_Å": 1.0, "bader_charge_of_the_bound_molecule_e": -0.14, "binding_energy_eV": {"r²SCAN+rVV10": -0.4, "rev-vdW-DF2": -0.23, "optB88-vdW": -0.38, "spread": "0.17 eV (42%)"}, "vibrations": "estimated", "desorption": {"log10_prefactor_per_second_at_250_C": 15.4, "log10_rate_constant_per_second": {"r²SCAN+rVV10": [12.0, 12.7, 13.1], "rev-vdW-DF2": ["at once", "at once", "at once"], "optB88-vdW": [12.2, 12.8, "at once"]}}}, "fastest_reaction_by_r²SCAN+rVV10_at_250_C": {"doubts": ["Some of these results are doubtful; see the notes after them."], "sort": "scission of its Ru–O bond", "reaction_energy_eV": {"r²SCAN+rVV10": -4.38, "rev-vdW-DF2": -3.67, "optB88-vdW": -3.76, "spread": "0.71 eV (16%)"}, "vibrations": "from the clean face and estimated", "log10_prefactor_per_second_at_250_C": 12.1, "notes_on_the_results": {"doubts": ["A constrained structure stands in for its transition state, so its rate is rough.", "Its top is a structure with the whole precursor held where its way in between the inhibitors was hardest in the learned potential. That top, and so the barrier, are those of getting in between the inhibitors, and not of the change in bonds.", "Other bonds changed too, or an inhibitor was pushed up, and the energies include that."]}}, "other_reactions": [{"equation": "[C₅HF₆O₂]* + RuO₄ → [C₅HF₆O₂]O₂RuO₂*, where the inhibitor's group is in square brackets", "r²SCAN+rVV10": {"reaction_energy_eV": -0.59}, "notes_on_the_results": {"doubts": ["At 250 °C its product mostly falls back."]}}], "notes_on_the_results": {"doubts": ["The whole precursor binds more strongly once it has entered between the inhibitors, which is listed as a reaction."]}}, "SiOCH": "It wasn't calculated, since this layer isn't shown to stay at any of these temperatures, by any of the methods."}, "precursor_on_a_layer_with_one_molecule_missing": {"Ru(0001)": {"cell": "1.57 nm², with 142 atoms in the slab and its layer, 2×2 k-points and a cutoff of 570 eV", "not_searched": ["No further reaction was searched, since in the learned potential the precursor reacts freely with the face itself."], "whole_molecule": {"held_by": "bonding of its O to the face's Ru and bonding of its Ru to the face's Ru", "shortest_distances_Å": {"its O to the face's Ru": 1.87}, "height_of_its_Ru_above_the_undisturbed_layer's_highest_heavy_atom_Å": -1.8, "bader_charge_of_the_bound_molecule_e": -1.29, "binding_energy_eV": {"r²SCAN+rVV10": -4.66, "rev-vdW-DF2": -4.0, "optB88-vdW": -4.07, "spread": "0.66 eV (14%)"}, "vibrations": "estimated", "desorption": {"log10_prefactor_per_second_at_250_C": 17.7, "log10_rate_constant_per_second": {"r²SCAN+rVV10": [-37.6, -27.0, -19.8], "rev-vdW-DF2": [-29.7, -20.6, -14.5], "optB88-vdW": [-30.6, -21.3, -15.1], "spread": [7.9, 6.4, 5.3]}}}}, "SiOCH": "It wasn't calculated, since this layer isn't shown to stay at any of these temperatures, by any of the methods."}, "comparison": {"about": "These are calculated steps on ideal slabs, and no forecast of whether or where a film grows, even where the methods agree. A rule that we built on such steps called 22 of 50 published cases of selective deposition rightly (44%), where always saying “no selectivity” gets 25. What follows comes from the same states as the rates above. The precursor's uptake is how often an empty site gains it for at least a second. Where the bound molecule stays that long, every collision is assumed to count, less any that a calculated saddle before that state turns back. Otherwise it's the collisions times the chance of its likeliest reaction that leaves its central atom there. It has a range where a product can fall back or carry that atom off, or where the whole molecule, if it ignored its neighbours, would fill most sites but leaves within a second, as the further step that uses that state up takes a second or no time. Where r²SCAN+rVV10 has a by-product leave within that second, its calculated exit is the further step, and gives no range. By our own criterion the inhibitor stays where a lone molecule takes the layer's form within 100 s at 100 Pa, and then can't return to the gas within a second. A form that loses an H to a metal, or an acidic one to a bare metallic nitride's N or a metal's adsorbed O (whose hop to the metal is assumed), stays instead unless it's over 0.2 eV uphill in free energy, with that H adsorbed or gone as H₂ at 0.1 Pa, and always where we lack the H's energy. The layer is then taken to be complete, unless heat removes one of its molecules, or takes one over the top of a scission on a metal (other than a β hydrogen's), within a second, which may only thin it, and the precursor then has no rate. Nor has it where a form that wouldn't last crosses such a top, or loses one of two fragments other than H, sooner than it returns to the gas. Otherwise, where no form stays the surface is taken to be clean, though a few molecules may still break there, and where only another form does, whose layer wasn't calculated, the precursor has no rate. A layer is full by our own cut-off on what a further molecule gains, and a missing molecule's site is as it was before the inhibitor came. Further bonds, cross-links and reactions of a molecule's leftover ligands are left out, and only a few sorts of loss were searched. A form that has given off a by-product is assumed not to return, though on a hydroxylated oxide it might, by taking a neighbouring OH's proton.", "the_inhibitor's_fate": {"Ru(0001)": {"note": "These leave out its decomposition, which has no calculated rate.", "r²SCAN+rVV10": ["stays unless it decomposes", "stays unless it decomposes", "stays unless it decomposes"], "rev-vdW-DF2": ["stays unless it decomposes", "stays unless it decomposes", "stays unless it decomposes"], "optB88-vdW": ["stays unless it decomposes", "stays unless it decomposes", "stays unless it decomposes"]}, "SiOCH": {"r²SCAN+rVV10": ["reacts too slowly to stay", "reacts too slowly to stay", "reacts too slowly to stay"], "rev-vdW-DF2": ["reacts too slowly to stay", "reacts too slowly to stay", "reacts too slowly to stay"], "optB88-vdW": ["reacts too slowly to stay", "reacts too slowly to stay", "reacts too slowly to stay"], "HSE06-D3(BJ)": ["reacts too slowly to stay", "reacts too slowly to stay", "reacts too slowly to stay"], "ωB97M-V": ["reacts too slowly to stay", "reacts too slowly to stay", "reacts too slowly to stay"]}}, "log10_of_the_precursor's_uptake_on_Ru(0001)_over_that_on_SiOCH": {"without the inhibitor": {"r²SCAN+rVV10": [13.2, 11.5, 10.2], "rev-vdW-DF2": [13.8, 11.9, 10.6], "optB88-vdW": [12.0, 10.5, 9.5], "spread": [1.8, 1.4, 1.1]}}, "at_250_C": {"the inhibitor": "By r²SCAN+rVV10, on Ru(0001) the inhibitor stays unless it decomposes, and on SiOCH it reacts too slowly to stay. On Ru(0001) no rate is given for the layer's loss by heat or H₂. On SiOCH the inhibitor would react in about 10^4.0 s, so a longer dose or a slightly lower barrier would leave some of it. The film's own surface is like Ru(0001), so in this model further doses of the inhibitor would fare on the film as they do there.", "without the inhibitor": "By r²SCAN+rVV10, on Ru(0001) the precursor binds by 4.8 eV and stays, and is assumed to be taken up at every collision, which is an upper limit, as any barrier on its way in is left out. On SiOCH the precursor is taken up by reacting (C–H* + RuO₄ → C–(RuO₄·H)*), at about 10^-7 s⁻¹. On SiOCH a reaction whose path wasn't found could be faster. Its calculated uptake is at least tenfold faster on Ru(0001) by all 3 methods."}}, "run_times": {"about": "Measured hours of all the calculations that this pair draws on, most of which other records share. A card is a GPU.", "programs": ["dft", "dft", "PET-MAD-S 1.6.0", "dft-python", "simple-dftd3 1.7"], "r²SCAN+rVV10": {"core_hours": 1815.4}, "rev-vdW-DF2": {"core_hours": 248.38}, "optB88-vdW": {"core_hours": 244.16}, "HSE06-D3(BJ)": {"core_hours": 3.6, "card_hours": 0.13}, "ωB97M-V": {"core_hours": 6.49, "card_hours": 0.33}, "searches, and other runs": {"core_hours": 600.22, "card_hours": 0.23}}}